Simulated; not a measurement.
{"formula": "InTiVBr6", "space_group": "C2", "property": "magnetic ground state among collinear orders", "method": {"name": "r²SCAN+U+rVV10 (U = 1.4 eV on Ti and 1 eV on V)", "program": "dft", "known_error": "On oxides and halides with a U in our tests, it told rightly whether a magnet has a net moment or is an antiferromagnet in 158 of 184, missed measured ordered moments by 0.3 μB on average, and gave an order to 10 of 11 that really have none. Its competing phases and elements may have used any of our builds. Put on one zero, their energies agreed within 0.13 meV per atom in nine of ten, but about one magnetic run in fifty ended in another state."}, "notes": ["The moments are spins alone, and a site's is that within a sphere whose radius is about 0.4 of its atom's shortest bond.", "The crystal's structure is within 0.1 Å of space group P312.", "In our tests on five chlorides and bromides, the gap in r²SCAN with a U was up to 1.5 eV too narrow.", "With a U, an order of the d orbitals can distort a crystal far more than it really does."], "caution": "Some of these results are doubtful; see the notes after them.", "structure": {"cell": {"a": 6.797, "b": 11.768, "c": 6.937, "beta": 90.1}, "sites": [["In", "2a", 0, 0, 0], ["Ti", "2b", 0, 0.3348, 0.5], ["V", "2b", 0, 0.67, 0.5], ["Br", "4c", 0.1298, 0.5002, 0.715], ["Br", "4c", 0.1816, 0.1887, 0.7151], ["Br", "4c", 0.189, 0.8164, 0.7196]], "relaxed_in": "r²SCAN+U+rVV10 (U = 1.4 eV on Ti and 1 eV on V)", "starting_structure": "a calculated one from the Alexandria database"}, "values": {"magnetic_order": "ferromagnetic", "kind_of_order_is_decided_in_this_method": false, "net_moment_μB_per_formula_unit": 4.0, "magnetisation_T": 0.17, "site_moments_μB": {"Ti": 0.93, "V": 2.57}, "list_of_orders": [{"order": "parallel spins", "energy_meV_per_magnetic_atom": 0}, {"order": "spins opposed in none of the Ti–V pairs at 3.91 Å, none at 3.94 Å and all of the Ti–Ti pairs at 6.94 Å", "energy_meV_per_magnetic_atom": 0.6}, {"order": "spins opposed in none of the Ti–V pairs at 3.91 Å, all at 3.94 Å and all of the Ti–Ti pairs at 6.94 Å", "energy_meV_per_magnetic_atom": 0.8}, {"order": "spins opposed in all of the Ti–V pairs at 3.91 Å, all at 3.94 Å and all of the Ti–Ti pairs at 6.94 Å", "energy_meV_per_magnetic_atom": 9.8}]}, "ground_state": {"method": "r²SCAN+U+rVV10", "program": "dft", "energy_above_hull_meV_per_atom": 40}, "notes_on_the_results": {"notes": ["By their coarse meshes of k-points, the list's energies can be several meV off.", "The crystal's relaxation began in space group P312 with 9 atoms in the primitive cell, and didn't keep that symmetry.", "The magnetic order is undecided, since the lowest states are too close to rank with confidence. One of them has opposed spins and no net moment, and the values are for another.", "This is the lowest state found from 14 collinear starts. The list's distances and energies, per Ti or V atom, are from rougher runs with fewer k-points, on the structure relaxed from parallel spins. With the full k-points, and relaxed only where that promised a gain, the best other state of short period lies 0.6 meV per Ti or V atom higher. An order that turns over less often, as with two layers up and two down, or unevenly, as with one spin in four, lies closer to parallel spins, at +0.4 meV per Ti or V atom with the full k-points, but isn't counted as the best other state. The gap depends on the order: in r²SCAN+U+rVV10 and on the same k-points, another state, with opposed spins and no net moment, has a gap that is 0.19 eV wider. The list leaves out further states, from +1.1 up.", "The electrons with a U may settle in several states, and this is the lowest that a search found in this cell. The orbitals with a U have less symmetry than the starting structure, and the atoms were free to follow."]}}